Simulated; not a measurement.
{"formula": "Sc2ZrCu", "space_group": "P4/mmm", "property": "orbital make-up of the electronic states", "method": {"name": "r²SCAN, with Löwdin's projections of the states", "program": "our DFT code", "known_error": "In our tests on 61 crystals, our DFT code and VASP agreed within 0.05 eV on a centre and 1 point on a share nine times in ten, but another choice of orbitals often changes a share by 10 to 60% of itself, and typically moves a centre by 0.1 eV, or by 0.3 for an early metal's d and 0.7 for a metal's p."}, "notes": ["Our DFT code projects the states on free atoms' orbitals, made orthogonal by Löwdin's method, and our own script averages over energy, so counts and shares are approximate.", "A shell's centre is the mean energy of the middle 80% of its filled states, over all its element's atoms, and its marks are the means around their 10% and 90% points. Its count includes its share of the bonds, so a formally empty shell has one too.", "Energies are from the Fermi level, and states are counted down to −12 eV, or −17 for Sc 3d and Zr 4d. A shell may have gaps between its marks, so its centre is a mean and needn't be a level. Weight in a distant band can pull a mark far out, and the centre too.", "Densities of states are of both spins, and are converged to about 5%, except beside narrow peaks and in dips. Those at the Fermi level are averaged over about 0.1 eV, so beside a steep edge they take in its tail.", "The rest of the states lies in shells that aren't named, such as most elements' outer s, or in no orbital, as between the atoms. Most metals' empty p shells aren't projected on, so their neighbours' counts and shares take in part of that weight.", "The d shell of Sc is wide enough to take in part of the neighbours' states, so its weight in the filled states and at the Fermi level can be too high."], "structure": {"cell": {"a": 3.19, "c": 8.022}, "sites": [["Sc", "2g", 0, 0, 0.2914], ["Zr", "1c", 0.5, 0.5, 0], ["Cu", "1d", 0.5, 0.5, 0.5]], "relaxed_in": "r²SCAN", "starting_structure": "a calculated one from the Alexandria database"}, "values": {"filled_shells": {"Sc 3d": {"electrons_per_atom": 1.9, "centre_eV": -1.36, "lower_mark_eV": -3.5, "upper_mark_eV": -0.2}, "Zr 4d": {"electrons_per_atom": 3.3, "centre_eV": -0.98, "lower_mark_eV": -2.2, "upper_mark_eV": -0.2}, "Cu 3d": {"electrons_per_atom": 9.7, "centre_eV": -3.28, "lower_mark_eV": -3.7, "upper_mark_eV": -2.6}}, "states_at_the_fermi_level_per_eV_per_atom": 0.94, "mean_states_per_eV_per_atom_in_ranges_from_the_fermi_level": {"−1.5 to 0 eV": 0.99, "−0.3 to 0 eV": 1.12, "0 to 0.3 eV": 1.02, "0 to 1.5 eV": 1.06}, "shares_at_the_fermi_level_percent": {"Sc 3d": 44, "Zr 4d": 32, "Cu 3d": 2, "the rest": 22}, "states_at_the_fermi_level_per_eV_per_atom_of_its_element": {"Sc 3d": 0.82, "Zr 4d": 1.22, "Cu 3d": 0.072}}, "ground_state": {"method": "r²SCAN", "program": "our DFT code", "energy_above_hull_meV_per_atom": 52, "magnetic_order": "none"}, "notes_on_the_results": {"notes": ["Within 1.5 eV of the Fermi level the density of states, per eV and atom and averaged over about 0.1 eV, is highest (1.72) at +1.10 eV. It stays above half of that from +0.83 to +1.38 eV. Within 1.5 eV of the Fermi level it is lowest (0.62) at +0.65 eV."]}, "run_times": {"this_property": ["Our DFT code, r²SCAN single point with density of states (4 atoms, 605 k-points, 3,528-point k-mesh for the density of states): 17 s on 4 vCPUs (AMD EPYC)."]}}